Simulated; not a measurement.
{"formula": "NaPdHg", "space_group": "Imma", "property": "electric field gradients and quadrupole couplings", "method": {"name": "r²SCAN", "program": "our DFT code", "known_error": "These runs use's own PAW data, which differ from the ground state's."}, "notes": ["The gradients are for atoms at rest. Vzz is the tensor's principal value of largest size. A coupling is the size of eQVzz/h, for the isotope's tabulated quadrupole moment Q (Stone, IAEA, INDC(NDS)-0833, 2021).", "Spin–orbit coupling is left out, which can move the gradients at and beside Hg. In our tests it moved some heavy elements' by next to nothing, and Bi's in Bi₂Se₃ by over half.", "We haven't compared a gradient at Hg with measurement, so the known error doesn't cover it."], "caution": "Some of these results are doubtful; see the notes after them.", "values": {"sites": {"Na": {"Vzz_1e21_V_per_m2": 0.29, "asymmetry": 0.07, "isotope": "23Na", "quadrupole_coupling_size_MHz": 0.73, "highest_NQR_line_MHz": 0.365}, "Pd": {"Vzz_1e21_V_per_m2": -7.92, "asymmetry": 0.26, "isotope": "105Pd", "quadrupole_coupling_size_MHz": 126, "highest_NQR_line_MHz": 37.4}, "Hg": {"Vzz_1e21_V_per_m2": -39.6, "asymmetry": 0.55, "Vzz_axis": "at 31° to its shortest bond (to Pd)", "isotope": "201Hg", "quadrupole_coupling_size_MHz": 371, "highest_NQR_line_MHz": 195}}}, "structure": {"cell": {"a": 5.6, "b": 5.911, "c": 7.484}, "sites": [["Na", "4e", 0, 0.25, 0.6108], ["Pd", "4c", 0.25, 0.25, 0.25], ["Hg", "4a", 0, 0, 0]], "relaxed_in": "r²SCAN", "starting_structure": "a calculated one from the Alexandria database"}, "ground_state": {"method": "r²SCAN", "program": "our DFT code", "energy_above_hull_meV_per_atom": 0, "magnetic_order": "none"}, "notes_on_the_results": {"notes": ["The gradient at Pd is what is left of large parts that cancel. In our repeats of gradients over 0.3 × 10²¹ V/m² that passed our other checks, our DFT code's and VASP's sizes differed by over a quarter at 3 of 36 sites of Pd.", "At Na and Pd, a coarser mesh of k-points may change the gradient by up to a quarter, or by 0.04 × 10²¹ V/m² where it is small."]}, "run_times": {"this_property": ["Our DFT code, r²SCAN single point with electric field gradients (6 atoms, 15×15×15 k-mesh): 91 s on 4 vCPUs (Intel Xeon).", "Our DFT code, r²SCAN single point with electric field gradients on a coarser k-mesh as a check (6 atoms, 1,536 k-points): 70 s on 4 vCPUs (Intel Xeon).", "Together these used 11 vCPU-minutes."]}}